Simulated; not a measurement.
{"formula": "LiAsF6·H2O", "space_group": "Imma", "property": "dielectric response", "method": {"name": "r²SCAN perturbation theory, at 0 K", "program": "dft"}, "notes": ["Harmonic stretches of bonds to H lie several per cent above the real ones.", "Any group that turns in the real crystal, and would add to the static permittivity, is held here in one orientation.", "The indices and the reflectance, at normal incidence, hold well below the gap and above the vibrations, and the polarisability is by Clausius and Mossotti's relation. A single permittivity is a mean over directions, and the single index and the reflectance follow from the mean electronic permittivity. The principal indices are listed lowest first, and the birefringence is their spread.", "Tensors have x along a and y in the plane of a and b, and a Born tensor is that of the atom at its site's listed position, with a row for each direction of the field. An element's sites are numbered in the structure's order.", "The listed frequencies are harmonic, at Γ and transverse, with each degenerate set given once. Stability away from Γ wasn't calculated.", "The remaining notes are on the crystal's structure and ground state.", "The gap of a halide in r²SCAN is typically 25 to 35% too narrow, by our tests."], "structure": {"cell": {"a": 7.406, "b": 10.491, "c": 6.129}, "sites": [["Li", "4c", 0.25, 0.25, 0.25], ["H", "8h", 0, 0.1766, 0.5143], ["As", "4a", 0, 0, 0], ["O", "4e", 0, 0.25, 0.4181], ["F", "8h", 0, 0.0293, 0.7221], ["F", "16j", 0.1663, 0.1157, 0.035]], "relaxed_in": "r²SCAN", "starting_structure": "a calculated one from the Materials Project"}, "values": {"static_permittivity": 4.67, "electronic_permittivity": 1.96, "ionic_permittivity": 2.71, "refractive_index": 1.4, "principal_refractive_indices": [1.395, 1.4, 1.406], "birefringence": 0.011, "reflectance_below_the_gap": 0.028, "electronic_polarisability_Å3_per_formula_unit": 6.9, "static_permittivity_tensor": [[5.26, 0, 0], [0, 4.66, 0], [0, 0, 4.08]], "electronic_permittivity_tensor": [[1.95, 0, 0], [0, 1.98, 0], [0, 0, 1.96]], "born_charges_e": [{"site": "Li", "mean": 1.14, "tensor": [[1.12, 0, 0.17], [0, 1.24, 0], [-0.02, 0, 1.07]]}, {"site": "H", "mean": 0.49, "tensor": [[0.45, 0, 0], [0, 0.57, -0.1], [0, -0.13, 0.43]]}, {"site": "As", "mean": 3.9, "tensor": [[3.87, 0, 0], [0, 3.85, 0.03], [0, 0.23, 3.97]]}, {"site": "O", "mean": -0.86, "tensor": [[-0.98, 0, 0], [0, -0.92, 0], [0, 0, -0.67]]}, {"site": "F1", "mean": -0.85, "tensor": [[-0.58, 0, 0], [0, -0.7, 0.19], [0, 0.17, -1.26]]}, {"site": "F2", "mean": -0.87, "tensor": [[-0.94, -0.36, -0.11], [-0.34, -0.98, -0.14], [-0.09, -0.15, -0.68]]}], "infrared_active_frequencies_cm-1": [78, 91, 156, 162, 180, 228, 238, 245, 251, 272, 274, 289, 298, 363, 365, 400, 400, 405, 420, 487, 630, 681, 687, 690, 700, 708, 1648, 3672, 3734], "permittivity_that_each_adds": [0.08, 0.15, 0.14, 0.26, 0.07, 0.05, 0.1, 0.04, 0.0, 0.27, 0.27, 0.1, 0.19, 0.02, 0.17, 0.07, 0.01, 0.17, 0.01, 0.11, 0.23, 0.08, 0.01, 0.09, 0.0, 0.0, 0.01, 0.0, 0.01], "other_optical_frequencies_cm-1": [46, 77, 78, 80, 101, 106, 120, 192, 196, 213, 222, 245, 272, 347, 353, 359, 361, 368, 374, 409, 449, 540, 560, 580, 585, 608, 620, 676, 680, 684, 722, 1650, 3673, 3738], "highest_polar_longitudinal_frequency_cm-1": 3751}, "ground_state": {"method": "r²SCAN", "program": "dft", "energy_above_hull_meV_per_atom": 0, "magnetic_order": "none"}, "notes_on_the_results": {"notes": ["Of the 2.71 that the ions add to the mean permittivity, 0.27 comes from the vibration at 273 cm⁻¹ (kinetic energy 50% Li, 35% F and 11% H), 0.27 from that at 272 cm⁻¹ (45% F and 43% Li) and 0.26 from that at 162 cm⁻¹ (49% O, 26% Li, 11% H and 11% F). The lowest vibration that adds 0.1 or more is at 91 cm⁻¹ (54% F and 39% As), and adds 0.15. The polar vibrations' mean frequency, weighted by what each adds and taken over inverse squares, is 220 cm⁻¹. That leaves out those under 91 cm⁻¹, which together add only 0.08.", "The lowest optical vibration's kinetic energy is 100% F, and the highest one's 93% H.", "The structure's symmetry forbids piezoelectricity."], "on_the_method": {"known_error": "In our tests against measurements, in r²SCAN, electronic permittivities of main-group and closed-shell compounds were typically 4% too high (65 crystals), and static ones under 20 were 4% off (85, mostly measured at room temperature), but no tested crystal was molecular or hydrogen-bonded."}}, "run_times": {"this_property": ["r²SCAN DFPT Γ-point phonons, permittivity and Born charges with their ground state (22 atoms, 45 k-points, further k-points of its own for the field's response): 41 s on 16 vCPUs (Intel Xeon)."]}}